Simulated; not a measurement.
{"formula": "Sc3Zr2Al3", "space_group": "Immm", "property": "magnetic ground state among collinear orders", "method": {"name": "r²SCAN", "program": "dft", "known_error": "On metals with no moment on V to Ni or in an f shell in our tests, it told rightly whether a magnet has a net moment or is an antiferromagnet in 4 of 7, gave moments to 7 of 18 that have no magnetic order, and made weak magnets' moments several times too large. Its competing phases and elements may have used any of our builds. Put on one zero, their energies agreed within 0.13 meV per atom in nine of ten, but about one magnetic run in fifty ended in another state."}, "structure": {"cell": {"a": 4.147, "b": 4.36, "c": 18.068}, "sites": [["Sc", "2a", 0, 0, 0], ["Sc", "4j", 0.5, 0, 0.3808], ["Zr", "4i", 0, 0, 0.2415], ["Al", "2c", 0.5, 0.5, 0], ["Al", "4j", 0.5, 0, 0.1245]], "relaxed_in": "r²SCAN", "starting_structure": "a calculated one from the Alexandria database"}, "values": {"magnetic_order": "none", "kind_of_order_is_decided_in_this_method": true, "net_moment_μB_per_formula_unit": 0.0}, "ground_state": {"method": "r²SCAN", "program": "dft", "energy_above_hull_meV_per_atom": 62}, "notes_on_the_results": {"notes": ["No lower state came from starting with parallel or opposed spins."]}}